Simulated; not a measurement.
{"formula": "Sr2Ga3Al4Si", "space_group": "P-4m2", "property": "electric field gradients and quadrupole couplings", "method": {"name": "r²SCAN", "program": "dft", "known_error": "In our tests on 74 crystals, 83 quadrupole couplings of various elements lay typically 10% from the measured ones, and within 25% four times in five, though small ones can be far off."}, "notes": ["The gradients are for atoms at rest. Vzz is the tensor's principal value of largest size. A coupling is the size of eQVzz/h, for the isotope's tabulated quadrupole moment Q (Stone, IAEA, INDC(NDS)-0833, 2021). A site's number counts its element's sites in the structure's order."], "caution": "Some of these results are doubtful; see the notes after them.", "structure": {"cell": {"a": 4.453, "c": 10.645}, "sites": [["Sr", "2g", 0, 0.5, 0.244], ["Ga", "1a", 0, 0, 0], ["Ga", "2g", 0, 0.5, 0.6353], ["Al", "1c", 0.5, 0.5, 0.5], ["Al", "1d", 0, 0, 0.5], ["Al", "2g", 0, 0.5, 0.8752], ["Si", "1b", 0.5, 0.5, 0]], "relaxed_in": "r²SCAN", "starting_structure": "a calculated one from the Alexandria database"}, "values": {"sites": {"Sr": {"Vzz_1e21_V_per_m2": 1.45, "asymmetry": 0.47, "isotope": "87Sr", "quadrupole_coupling_size_MHz": 10.7, "highest_NQR_line_MHz": 1.75}, "Ga1": {"Vzz_1e21_V_per_m2": -7.8, "asymmetry": 0.0, "isotope": "69Ga", "quadrupole_coupling_size_MHz": 32.3, "highest_NQR_line_MHz": 16.1}, "Ga2": {"Vzz_1e21_V_per_m2": -1.5, "asymmetry": 0.0, "isotope": "69Ga", "quadrupole_coupling_size_MHz": 6.21, "highest_NQR_line_MHz": 3.1}, "Al1": {"Vzz_1e21_V_per_m2": -1.52, "asymmetry": 0.0, "Vzz_axis": "along c", "isotope": "27Al", "quadrupole_coupling_size_MHz": 5.39, "highest_NQR_line_MHz": 1.62}, "Al2": {"Vzz_1e21_V_per_m2": -1.65, "asymmetry": 0.0, "Vzz_axis": "along c", "isotope": "27Al", "quadrupole_coupling_size_MHz": 5.84, "highest_NQR_line_MHz": 1.75}, "Al3": {"Vzz_1e21_V_per_m2": 1.01, "asymmetry": 0.6, "Vzz_axis": "at right angles to c", "isotope": "27Al", "quadrupole_coupling_size_MHz": 3.56, "highest_NQR_line_MHz": 1.01}, "Si": {"Vzz_1e21_V_per_m2": -3.59, "asymmetry": 0.0}}}, "ground_state": {"method": "r²SCAN", "program": "dft", "energy_above_hull_meV_per_atom": 57, "magnetic_order": "none"}, "notes_on_the_results": {"notes": ["By Löwdin's projections, Al1's p orbital along the axis of Vzz holds 0.73 electrons, and the two across it 0.61 each on average; Al2's p orbital along the axis of Vzz holds 0.73 electrons, and the two across it 0.61 each on average; Al3's p orbital along the axis of Vzz holds 0.66 electrons, and the two across it 0.72 each on average. These counts move charge from anions to cations, so they compare only between sites with like neighbours, and to about 0.03 electron. In our tests an imbalance of under 0.2 electron followed the gradient poorly.", "At Sr, Ga1, Ga2 and Si, a coarser mesh of k-points may change the gradient by up to a quarter, or by 0.04 × 10²¹ V/m² where it is small."]}, "run_times": {"this_property": ["r²SCAN single point with electric field gradients (10 atoms, 1,960 k-points): 18 s on 16 vCPUs (AMD EPYC).", "r²SCAN single point with electric field gradients (10 atoms, 864 k-points): 31 s on 4 vCPUs (AMD EPYC).", "r²SCAN single point (10 atoms, 432 k-points): 30 s on 4 vCPUs (AMD EPYC).", "Together these used 8.9 vCPU-minutes."]}}